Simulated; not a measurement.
{"formula": "MgCr2Se4", "space_group": "Fd-3m", "property": "surface energy and band edges", "of": {"face": "(1 0 0)", "terminations": ["half a plane of Mg, with 2 Se at 1.21 Å beneath it as cut", "half a plane of Mg, with 2 Se at 1.21 Å beneath it as cut"]}, "method": {"name": "r²SCAN on a slab, with HSE06 for the band edges that are marked so", "program": "dft", "known_error": "Magnets with a gap are untested, and on ten faces of other crystals ionisation energies were on average 0.8 eV too low in r²SCAN and 0.4 eV off in HSE06, and up to 1.7 and 1.1 too low."}, "notes": ["The slab was started in the crystal's magnetic order, and no other was tried at the face.", "The band edges are the crystal's own, and leave out the face's states in the gap, which either side may hold.", "The moments are sizes, for each element's outermost atoms, however deep those lie. Each is within a sphere whose radius is about 0.4 of its atom's shortest bond, so a change in that bond at the face changes the value by that alone.", "The cut leaves half of one plane on each side, and a face that ends in a whole plane can have very different values.", "The cut breaks 7.0 Cr–Se (2.55 Å) and 3.5 Mg–Se (2.55 Å) bonds per nm², for the two new faces together.", "The slab's two sides end in the same planes, but their atoms may lie differently, so its energy and stress are their means, and any pair of numbers has one for each.", "The slab's atoms weren't shaken in DFT, so any distortion that orders the orbitals at the face may have been missed. In our tests with a U on six faces whose ions have a choice of orbitals, shaking lowered two surface energies, by 12 and 23%.", "The slab is bare and stoichiometric. A learned potential (PET-OMat) chose its cut and starting positions, from which r²SCAN relaxed it, with its middle held. A reconstruction may have been missed.", "The remaining notes are on the crystal's structure and ground state.", "r²SCAN can choose the wrong magnetic order, or give one to a crystal that really has none."], "caution": "Some of these results are doubtful; see the notes after them.", "structure": {"origin_choice": 2, "cell": {"a": 10.717}, "sites": [["Mg", "8a", 0.125, 0.125, 0.125], ["Cr", "16d", 0.5, 0.5, 0.5], ["Se", "32e", 0.2623, 0.2623, 0.2623]], "relaxed_in": "r²SCAN", "starting_structure": "a calculated one from the Materials Project", "slab": {"atoms": 84, "thickness_A": 16.1, "surface_cell": {"a": 7.58, "b": 15.16, "gamma": 90.0}}}, "values": {"mean_surface_energy_J_per_m2": 0.63, "ionisation_energy_eV": [5.81, 5.83], "electron_affinity_eV": [4.64, 4.66], "ionisation_energy_hse06_eV": [5.98, 5.99], "electron_affinity_hse06_eV": [4.41, 4.43], "filled_surface_states_above_valence_top_eV": 0.45, "empty_surface_states_below_conduction_bottom_eV": 0.15, "mean_tensile_surface_stress_averaged_over_directions_N_per_m": 0.8, "outer_atoms_move_out_from_slab_middle_A": [{"Mg": -1.23}, {"Mg": -1.28}], "moment_within_spheres_of_topmost_atoms_μB": [{"Cr": 2.96}, {"Cr": 2.96}], "their_moment_within_spheres_in_the_crystal_μB": [{"Cr": 2.95}, {"Cr": 2.95}]}, "ground_state": {"method": "r²SCAN", "program": "dft", "energy_above_hull_meV_per_atom": 0, "magnetic_order": "ferromagnetic"}, "notes_on_the_results": {"notes": ["Relaxing forms new Mg–Se bonds of 2.78 Å in place of severed ones.", "It moves Mg atoms by up to 2.0 Å, so the values are of a face that has rearranged, and may no longer end as it was cut.", "The surface stress isn't converged with thickness: a thinner slab gives 1.2 N/m.", "The remaining notes are on the crystal's structure and ground state.", "Without a U, the gap in r²SCAN of a compound with moments on an open d shell can be several times too narrow."]}, "run_times": {"this_property": ["The learned potential PET-OMat, first guess at the structure, which DFT may not use (14 atoms): 9 s on 4 vCPUs (AMD EPYC).", "The learned potential PET-OMat, screening and relaxations of candidate slabs, 3 runs (at most 96 atoms): from 2.0 min (1 face) to 5.7 min (8 faces) on 16 vCPUs, summing to 9.6 min.", "r²SCAN single point, 24 runs (spin-polarised): from 14 s (28 atoms, 30 k-points) to 30 min (84 atoms, 32 k-points, cell with vacuum) on 16 vCPUs, summing to 1.9 h.", "r²SCAN single point, 6 runs (spin-polarised): from 29 s (14 atoms, 45 k-points) to 4.6 min (14 atoms, 832 k-points) on 4 vCPUs (Intel Xeon), summing to 9.2 min.", "r²SCAN single point (140 atoms, 24 k-points, spin-polarised, cell with vacuum): 25 min on 32 vCPUs (Intel Xeon).", "r²SCAN relaxation in a fixed cell (56 atoms, 6 k-points, spin-polarised, cell with vacuum, 8 steps): 10 s on one H100 GPU.", "r²SCAN relaxation in a fixed cell, 7 runs (spin-polarised, cell with vacuum): from 79 s (42 atoms, 6 k-points, 6 steps) to 7.9 min (84 atoms, 15 k-points, 6 steps) on 16 vCPUs (Intel Xeon), summing to 31 min.", "r²SCAN single point with band energies (84 atoms, 8 k-points, bands at 17 k-points, spin-polarised, cell with vacuum): 14 min on 16 vCPUs (Intel Xeon).", "r²SCAN single point with band energies (14 atoms, 3×3×3 k-mesh, bands at 1 k-point, spin-polarised): 11 s on 4 vCPUs (Intel Xeon).", "HSE06 single point with band energies, 2 runs (14 atoms, 3×3×3 k-mesh, bands at 2 k-points, spin-polarised): 36 to 46 s each on 16 vCPUs (Intel Xeon).", "PBEsol+U single point, 6 runs (14 atoms, 2×2×2 k-mesh, spin-polarised): 5 to 24 s each on 4 vCPUs, summing to 59 s.", "PBEsol+U search for the lowest filling of the orbitals (14 atoms, 2×2×2 k-mesh, spin-polarised, light settings): 3 s on 4 vCPUs (AMD EPYC 9R45).", "HSE06 single point, 3 runs (6 k-points, spin-polarised, cell with vacuum): from 16 min (42 atoms) to 32 min (56 atoms) on 16 vCPUs (Intel Xeon), summing to 70 min.", "Together these used 78 vCPU-hours and 10 s of an H100.", "These runs were for 6 cuts of its faces together."]}}